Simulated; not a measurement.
{"formula": "Y4TeSe5", "space_group": "C2/m", "property": "lattice thermal conductivity", "of": {"temperature_K": 600}, "method": {"name": "the phonons' Boltzmann equation with three-phonon, four-phonon and isotope scattering, and wave-like tunnelling between branches, on forces from r²SCAN+rVV10", "program": "The DFT code, phono3py 4.13 and FourPhonon 1.3, with our own scripts for the force constants", "known_error": "In our test of r²SCAN near 300 K on 44 crystals that are bonded in three dimensions, it lay typically 13% above single crystals' measured values and 50% above polycrystals', and one in ten was off by a factor of 2."}, "notes": ["The crystal is taken as perfectly ordered, and any mixing of its elements on one kind of site, as in a solid solution, would usually lower the conductivity, and greatly if their masses differ widely.", "The conductivity is a mean over directions, for the perfect lattice as it is at 0 K, whether or not that survives to this temperature.", "The force constants were fitted to the forces in 142 randomly displaced supercells, with Born charges found by perturbation theory with r²SCAN.", "The strongest bonds set the cubic forces' share, which says little of a loosely held atom.", "The carriers' medians are weighted by the heat that each mode carries, and that of the free path needn't be the product of the other two. These medians follow whichever modes still carry the heat, so more scattering can raise them.", "The carriers' speed along a direction is only its part that way, and the figures that name no direction are of the mean.", "Branches are counted from the lowest at each wavevector.", "The phonons' mesh has 918 wavevectors, and a listed mode's share of the heat is that of all its equivalent wavevectors together. The modes nearest Γ also stand for the longer waves that the mesh misses, so their shares, and those of the lowest frequencies, depend on the mesh. The four-phonon rates are sampled at random, so the lifetime and share of a mode that is scattered mostly that way can be far off.", "Tunnelling between branches is in the conductivity, and is left out of the shares of the heat and of the medians.", "An element's sites are numbered in the order in which the structure lists them.", "Wavevectors q are in the reciprocal axes of the conventional cell.", "The values leave out spin–orbit coupling."], "caution": "Some of these results are doubtful; see the notes after them.", "values": {"conductivity_W_per_m_K": 1.5, "conductivity_by_axis_W_per_m_K": {"a": 1.3, "b": 2.4, "c": 1.0}, "principal_conductivities_W_per_m_K": [0.86, 1.3, 2.4], "isotopically_pure_conductivity_W_per_m_K": 1.5, "conductivity_in_100_nm_grains_W_per_m_K": 1.3, "conductivity_by_axis_within_one_100_nm_grain_W_per_m_K": {"a": 1.1, "b": 2.0, "c": 0.87}, "frequency_below_which_heat_is_carried_in_100_nm_grains_cm-1": {"50%": 55, "90%": 136}, "percent_of_heat_by_the_lowest_three_branches_in_100_nm_grains": 48, "lattice_thermal_diffusivity_mm2_per_s": 1.1, "isochoric_heat_capacity_MJ_per_m3_K": 1.37, "heat_carriers": {"median_free_path_nm": 9.0, "median_speed_km_per_s": 1.8, "median_lifetime_ps": 5.3, "percent_of_heat_capacity_that_carries_half_the_heat": 2.5}, "heat_carriers_along_the_best_direction": {"median_speed_km_per_s": 1.6, "median_lifetime_ps": 4.8, "percent_of_heat_capacity_that_carries_half_the_heat": 2.0}, "heat_carriers_along_the_worst_direction": {"median_speed_km_per_s": 1.1, "median_lifetime_ps": 5.0, "percent_of_heat_capacity_that_carries_half_the_heat": 1.3}, "frequency_below_which_heat_is_carried_cm-1": {"50%": 45, "90%": 127}, "percent_of_heat_by_frequency_cm-1": {"0 to 20": 18, "20 to 40": 29, "40 to 60": 15, "60 to 80": 14, "80 to 100": 11, "100 to 120": 3, "120 to 140": 3, "140 to 160": 1, "160 to 180": 1, "180 to 200": 1, "over 200": 4}, "percent_of_heat_by_branch": {"1": 20, "2": 19, "3": 18, "4": 5, "5": 4, "6": 4, "7 to 30": 31}, "modes_that_carry_the_most_heat": [{"branch": 1, "at": "q = (0, 1/17, 0)", "equivalent_wavevectors": 2, "frequency_cm-1": 10, "speed_km_per_s": 2.0, "lifetime_ps": 160, "percent_of_heat": 2.4}, {"branch": 3, "at": "q = (0, 1/17, 0)", "equivalent_wavevectors": 2, "frequency_cm-1": 21, "speed_km_per_s": 4.4, "lifetime_ps": 28, "percent_of_heat": 2.0}, {"branch": 2, "at": "q = (1/3, 0, 0)", "equivalent_wavevectors": 2, "frequency_cm-1": 13, "speed_km_per_s": 1.9, "lifetime_ps": 100, "percent_of_heat": 1.9}, {"branch": 2, "at": "q = (0, 1/17, 1/9)", "equivalent_wavevectors": 4, "frequency_cm-1": 14, "speed_km_per_s": 2.1, "lifetime_ps": 62, "percent_of_heat": 1.8}, {"branch": 1, "at": "q = (0, 0, 1/9)", "equivalent_wavevectors": 2, "frequency_cm-1": 7, "speed_km_per_s": 2.1, "lifetime_ps": 110, "percent_of_heat": 1.6}, {"branch": 1, "at": "q = (0, 1/17, 1/9)", "equivalent_wavevectors": 4, "frequency_cm-1": 11, "speed_km_per_s": 1.8, "lifetime_ps": 57, "percent_of_heat": 1.3}, {"branch": 3, "at": "q = (1/3, 1/17, 0)", "equivalent_wavevectors": 4, "frequency_cm-1": 32, "speed_km_per_s": 3.8, "lifetime_ps": 11, "percent_of_heat": 1.3}, {"branch": 3, "at": "q = (0, 0, 1/9)", "equivalent_wavevectors": 2, "frequency_cm-1": 15, "speed_km_per_s": 3.2, "lifetime_ps": 33, "percent_of_heat": 1.2}], "heat_capacity_weighted_anharmonic_linewidth_percent_of_frequency": 3.3, "cubic_forces_at_classical_thermal_displacements_percent_of_harmonic": 27, "four_phonon_percent_of_heat_carrying_phonons_scattering": 17, "tunnelling_percent_of_conductivity": 13}, "structure": {"cell": {"a": 17.899, "b": 4.146, "c": 8.46, "beta": 107.97}, "sites": [["Y", "4i", 0.1863, 0, 0.1313], ["Y", "4i", 0.4922, 0, 0.7244], ["Te", "2a", 0, 0, 0], ["Se", "2c", 0, 0, 0.5], ["Se", "4i", 0.3324, 0, 0.66], ["Se", "4i", 0.341, 0, 0.1259]], "relaxed_in": "r²SCAN+rVV10", "starting_structure": "a calculated one from the Alexandria database"}, "ground_state": {"method": "r²SCAN+rVV10", "program": "dft", "energy_above_hull_meV_per_atom": 97, "magnetic_order": "none"}, "notes_on_the_results": {"notes": ["The direction of the lowest principal value lies 16° from the normal to a and b.", "The conductivity would be 21% higher without four-phonon scattering, and 2% lower in the relaxation-time approximation.", "Our own correction for the longest sound waves, which phono3py's mesh samples poorly, gives 8% of the conductivity.", "The grains' walls are taken to scatter every phonon. The conductivity in grains includes 0.19 W/(m K) of tunnelling, which was calculated again with the walls' scattering added to the modes' widths. The values by axis within one grain include tunnelling.", "Tunnelling isn't calculated again for the mean values without four-phonon scattering and with one isotope of each element, but is held at 0.19 W/(m K).", "By the fitted force constants, the lowest optical mode at Γ is 51 cm⁻¹, with 54% of its kinetic energy on Se (28% on Se2 and 27% on Se3) and 46% on Y (33% on Y1 and 13% on Y2); and the lowest mode of the waves that double the cell, at q = (1, 0, 1/2), is 11 cm⁻¹, with 68% of its kinetic energy on Se (25% on Se3 and 22% on Se1) and 32% on Y (24% on Y1). Under 40 cm⁻¹ the fit can be off by tens of cm⁻¹, and can hide a weak instability. A mode can be low because its atoms are heavy, so these shares needn't show which atom is held most loosely.", "In its harmonic spectrum, by frozen waves, a mode at Γ or on the zone's boundary is too soft, beside the calculation's noise, to be sure of its frequency or that it's real.", "The remaining notes are on the crystal's structure and ground state.", "In r²SCAN+rVV10, a gap as narrow as this crystal's is often half the real one, or less."]}, "run_times": {"this_property": ["Drawing of randomly displaced supercells: 2 s on 4 vCPUs (AMD EPYC).", "r²SCAN+rVV10 single point, 146 runs: from 12 s (30 atoms, 18 k-points) to 1.9 min (50 atoms, 32 k-points) on 16 vCPUs, summing to 1.8 h.", "r²SCAN DFPT permittivity and Born charges with their ground state (10 atoms, 160 k-points, further k-points of its own for the field's response): 3.3 min on 16 vCPUs (Intel Xeon).", "phono3py and FourPhonon, phonon Boltzmann transport with three-phonon scattering and randomly sampled four-phonon processes, after a fit of force constants to given forces (10 atoms, 918 three-phonon q-points): 5.4 min on 16 vCPUs (AMD EPYC).", "Together these used 31 vCPU-hours."]}}